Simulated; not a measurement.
{"formula": "PbZrO3", "space_group": "P2_1/c", "property": "lattice thermal conductivity", "of": {"temperature_K": 300}, "method": {"name": "the phonons' Boltzmann equation with three-phonon, four-phonon and isotope scattering, and wave-like tunnelling between branches, on forces from r²SCAN", "program": "The DFT code, phono3py 4.13 and FourPhonon 1.3, with our own scripts for the force constants", "known_error": "In our test of r²SCAN near 300 K on 44 crystals that are bonded in three dimensions, it lay typically 13% above single crystals' measured values and 50% above polycrystals', and one in ten was off by a factor of 2."}, "notes": ["The crystal is taken as perfectly ordered, and any mixing of its elements on one kind of site, as in a solid solution, would usually lower the conductivity, and greatly if their masses differ widely.", "The conductivity is a mean over directions, for the perfect lattice as it is at 0 K, whether or not that survives to this temperature.", "The force constants were fitted to the forces in 70 randomly displaced supercells, with Born charges found by perturbation theory with r²SCAN.", "The strongest bonds set the cubic forces' share, which says little of a loosely held atom.", "The carriers' medians are weighted by the heat that each mode carries, and that of the free path needn't be the product of the other two. These medians follow whichever modes still carry the heat, so more scattering can raise them.", "Branches are counted from the lowest at each wavevector.", "The phonons' mesh has 315 wavevectors, and a listed mode's share of the heat is that of all its equivalent wavevectors together. The modes nearest Γ also stand for the longer waves that the mesh misses, so their shares, and those of the lowest frequencies, depend on the mesh.", "Tunnelling between branches is in the conductivity, and is left out of the shares of the heat and of the medians.", "Wavevectors q are in the reciprocal axes of the conventional cell.", "The vibrations are calculated without spin–orbit coupling, which can shift them with such heavy atoms.", "The remaining notes are on the crystal's structure and ground state.", "The gap in r²SCAN is typically 20 to 30% too narrow, by our tests.", "With spin–orbit coupling a gap in r²SCAN is usually too narrow, so it needn't be nearer the real one than the gap without."], "caution": "The crystal's structure or ground state is in some doubt; see the notes after the results.", "values": {"conductivity_W_per_m_K": 2.8, "conductivity_by_axis_W_per_m_K": {"a": 2.4, "b": 3.2, "c": 2.8}, "isotopically_pure_conductivity_W_per_m_K": 2.8, "conductivity_in_100_nm_grains_W_per_m_K": 2.1, "conductivity_by_axis_within_one_100_nm_grain_W_per_m_K": {"a": 1.8, "b": 2.4, "c": 2.2}, "frequency_below_which_heat_is_carried_in_100_nm_grains_cm-1": {"50%": 48, "90%": 273}, "percent_of_heat_by_the_lowest_three_branches_in_100_nm_grains": 54, "lattice_thermal_diffusivity_mm2_per_s": 1.2, "isochoric_heat_capacity_MJ_per_m3_K": 2.29, "heat_carriers": {"median_free_path_nm": 29, "median_speed_km_per_s": 2.1, "median_lifetime_ps": 16, "percent_of_heat_capacity_that_carries_half_the_heat": 0.71}, "frequency_below_which_heat_is_carried_cm-1": {"50%": 39, "90%": 203}, "percent_of_heat_by_frequency_cm-1": {"0 to 50": 66, "50 to 100": 13, "100 to 150": 7, "150 to 200": 4, "200 to 250": 3, "250 to 300": 2, "300 to 350": 1, "over 350": 5}, "percent_of_heat_by_branch": {"1": 24, "2": 25, "3": 18, "4": 2, "5": 1, "6": 1, "7 to 60": 29}, "modes_that_carry_the_most_heat": [{"branch": 3, "at": "q = (0, 1/9, 0)", "equivalent_wavevectors": 2, "frequency_cm-1": 32, "speed_km_per_s": 4.3, "lifetime_ps": 51, "percent_of_heat": 5.4}, {"branch": 3, "at": "q = (1/7, 0, 0)", "equivalent_wavevectors": 2, "frequency_cm-1": 26, "speed_km_per_s": 4.0, "lifetime_ps": 35, "percent_of_heat": 3.2}, {"branch": 3, "at": "q = (1/7, 1/9, 0)", "equivalent_wavevectors": 4, "frequency_cm-1": 40, "speed_km_per_s": 3.8, "lifetime_ps": 18, "percent_of_heat": 2.8}, {"branch": 2, "at": "q = (0, 0, 1/5)", "equivalent_wavevectors": 2, "frequency_cm-1": 22, "speed_km_per_s": 2.3, "lifetime_ps": 60, "percent_of_heat": 2.7}, {"branch": 1, "at": "q = (1/7, 0, 0)", "equivalent_wavevectors": 2, "frequency_cm-1": 12, "speed_km_per_s": 2.9, "lifetime_ps": 50, "percent_of_heat": 2.5}, {"branch": 2, "at": "q = (1/7, 0, 0)", "equivalent_wavevectors": 2, "frequency_cm-1": 17, "speed_km_per_s": 2.4, "lifetime_ps": 62, "percent_of_heat": 2.2}, {"branch": 2, "at": "q = (0, 1/9, 1/5)", "equivalent_wavevectors": 4, "frequency_cm-1": 30, "speed_km_per_s": 2.3, "lifetime_ps": 33, "percent_of_heat": 2.2}, {"branch": 1, "at": "q = (0, 1/9, 0)", "equivalent_wavevectors": 2, "frequency_cm-1": 15, "speed_km_per_s": 2.2, "lifetime_ps": 76, "percent_of_heat": 2.1}], "heat_capacity_weighted_anharmonic_linewidth_percent_of_frequency": 3.3, "cubic_forces_at_classical_thermal_displacements_percent_of_harmonic": 16, "four_phonon_percent_of_heat_carrying_phonons_scattering": 8, "tunnelling_percent_of_conductivity": 17}, "measured": ["Measured on PbZrO3 (Pbam): thermal conductivity 0.0136 W/(cm K) (ceramic, 345.2 K, 74.5% dense, measured in vacuum)."], "structure": {"cell": {"a": 7.13, "b": 5.564, "c": 7.651, "beta": 98.37}, "sites": [["Pb", "4e", 0.1076, 0.2418, 0.1421], ["Zr", "4e", 0.4212, 0.743, 0.0788], ["O", "4e", 0.1504, 0.6442, 0.5758], ["O", "4e", 0.3155, 0.0755, 0.4554], ["O", "4e", 0.4572, 0.5822, 0.3315]], "relaxed_in": "r²SCAN", "starting_structure": "a calculated one from the Alexandria database"}, "ground_state": {"method": "r²SCAN", "program": "dft", "energy_above_hull_meV_per_atom": 60, "magnetic_order": "none"}, "notes_on_the_results": {"notes": ["The conductivity would be 7% higher without four-phonon scattering, and unchanged in the relaxation-time approximation.", "Our own correction for the longest sound waves, which phono3py's mesh samples poorly, gives 13% of the conductivity.", "The grains' walls are taken to scatter every phonon. The conductivity in grains includes 0.47 W/(m K) of tunnelling, which was calculated again with the walls' scattering added to the modes' widths. The values by axis within one grain include tunnelling.", "Tunnelling isn't calculated again for the mean values without four-phonon scattering and with one isotope of each element, but is held at 0.47 W/(m K).", "By the fitted force constants, the lowest optical mode at Γ is 54 cm⁻¹, with 87% of its kinetic energy on Pb and 12% on O; and the lowest mode of the waves that double the cell, at q = (1/2, 0, 1/2), is 38 cm⁻¹, with 58% of its kinetic energy on Pb, 23% on O and 19% on Zr. Under 40 cm⁻¹ the fit can be off by tens of cm⁻¹, and can hide a weak instability. A mode can be low because its atoms are heavy, so these shares needn't show which atom is held most loosely.", "A separate calculation of its harmonic spectrum, by frozen waves, found no imaginary mode at its own wavevectors.", "The remaining notes are on the crystal's structure and ground state.", "Another structure of this formula, a measured one (COD 2003071) in space group Pbam, lies 26 meV per atom below the crystal."]}, "run_times": {"this_property": ["Drawing of randomly displaced supercells: 2 s on 4 vCPUs (Intel Xeon).", "r²SCAN single point, 68 runs: from 9 s (80 atoms, 4 k-points) to 43 s (100 atoms, 2×2×2 k-mesh) on 16 vCPUs (AMD EPYC), summing to 17 min.", "r²SCAN single point, 6 runs (60 atoms, 4 k-points): 21 to 25 s each on 4 vCPUs (AMD EPYC), summing to 2.3 min.", "r²SCAN DFPT permittivity and Born charges with their ground state (20 atoms, 36 k-points, further k-points of its own for the field's response): 15 s on 16 vCPUs (AMD EPYC).", "phono3py and FourPhonon, phonon Boltzmann transport with three-phonon scattering and randomly sampled four-phonon processes, after a fit of force constants to given forces (20 atoms, 315 three-phonon q-points): 4.2 min on 16 vCPUs (AMD EPYC).", "Together these used 6.0 vCPU-hours."]}}